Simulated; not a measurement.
{"formula": "AgInS2", "space_group": "R-3m", "property": "Seebeck coefficient against doping and temperature", "of": {"carriers": "electrons"}, "method": {"name": "Boltzmann equation at a constant relaxation time, on r²SCAN's bands with spin–orbit coupling", "program": "The DFT code and BoltzTraP2 26.3.1", "known_error": "In our tests on 18 doped crystals with gaps under 1 eV in r²SCAN, it missed 76 measured coefficients by 24 μV/K in the median, and nine in ten by under 100."}, "notes": ["BoltzTraP2 interpolated the bands from 526 k-points that symmetry leaves distinct, and misses further points near the edges by about 1 meV.", "The undoped values hang on the gap, and the coefficient above all on the assumption that electrons and holes have the same relaxation time. At 300 K they hold only for a perfect crystal, since a real one's defects can outnumber so few carriers.", "Each mass is that of one parabolic band with as many electrons and the same conductivity or Seebeck coefficient. Those are of the electrons alone, and count the undoped crystal's own among them.", "The values without an axis are for grains of all orientations side by side.", "While one sign of carrier conducts, the coefficient depends on how the relaxation time changes with energy, and not on its length. The second set of values has scattering in proportion to the density of states, which in doped crystals missed measurements by more, nearly always falling short, and sometimes had the wrong sign.", "The highest power factor is sought among the dopings of 10¹⁷ to 10²¹ per cm³ that give the coefficient the carriers' own sign, and leave the Fermi level within 0.5 eV of the gap.", "Doping only moves the Fermi level in the static crystal's bands, which is crude at 10²¹ per cm³. Phonon drag and polarons are left out, and whether the crystal can be so doped or so heated isn't calculated.", "The remaining notes are on the crystal's structure and ground state.", "The measured crystal that matches it was made under high pressure, and may be only metastable at normal pressure.", "A real form can lie above another if it is made at high pressure or temperature. DFT can also misrank two forms, as r²SCAN puts rutile above anatase, and hcp Co above bcc.", "r²SCAN puts Cu's and Ag's filled d levels too high, so such a compound's gap is typically 0.6 to 1.1 eV too narrow, and can close."], "caution": "Some of these results are doubtful; see the notes after them.", "structure": {"cell": {"a": 3.787, "c": 19.266}, "sites": [["Ag", "3a", 0, 0, 0], ["In", "3b", 0, 0, 0.5], ["S", "6c", 0, 0, 0.2442]], "relaxed_in": "r²SCAN", "starting_structure": "a calculated one from the Materials Project"}, "values": {"net_doping_per_cm3": [1e+18, 1e+19, 1e+20, 1e+21], "seebeck_coefficient_microvolt_per_K": {"300 K": [-481, -286, -106, -21], "600 K": [-62, -259, -169, -42], "900 K": [-14, -64, -185, -62]}, "seebeck_coefficient_with_scattering_by_density_of_states_microvolt_per_K": {"300 K": [-456, -261, -87, -12], "600 K": [-344, -311, -144, -24], "900 K": [-249, -247, -176, -37]}, "seebeck_coefficient_by_axis_microvolt_per_K": {"a": {"300 K": [-480, -284, -105, -21], "600 K": [-129, -279, -168, -42], "900 K": [-63, -106, -190, -62]}, "c": {"300 K": [-484, -290, -108, -21], "600 K": [66, -209, -171, -42], "900 K": [79, 22, -174, -62]}}, "conductivity_over_relaxation_time_1e18_per_ohm_m_s": {"300 K": [0.078, 0.79, 8.2, 82], "600 K": [0.62, 1.0, 8.3, 82], "900 K": [3.5, 3.7, 9.0, 81]}, "conductivity_over_relaxation_time_by_axis_1e18_per_ohm_m_s": {"a": {"300 K": [0.086, 0.86, 8.9, 88], "600 K": [0.61, 1.1, 9.0, 87], "900 K": [3.4, 3.7, 9.6, 87]}, "c": {"300 K": [0.063, 0.63, 6.9, 71], "600 K": [0.64, 0.92, 7.0, 71], "900 K": [3.6, 3.7, 7.8, 70]}}, "undoped_seebeck_coefficient_microvolt_per_K": {"300 K": -42, "600 K": -17, "900 K": -8}, "undoped_seebeck_coefficient_with_scattering_by_density_of_states_microvolt_per_K": {"300 K": -630, "600 K": -342, "900 K": -249}, "undoped_seebeck_coefficient_by_axis_microvolt_per_K": {"a": {"300 K": -171, "600 K": -89, "900 K": -57}, "c": {"300 K": 195, "600 K": 115, "900 K": 86}}, "undoped_conductivity_over_relaxation_time_1e18_per_ohm_m_s": {"300 K": 0.0056, "600 K": 0.61, "900 K": 3.5}, "undoped_conductivity_over_relaxation_time_by_axis_1e18_per_ohm_m_s": {"a": {"300 K": 0.0054, "600 K": 0.59, "900 K": 3.4}, "c": {"300 K": 0.0059, "600 K": 0.64, "900 K": 3.6}}, "undoped_carriers_of_each_sign_per_cm3": {"300 K": 4.1e+16, "600 K": 4.5e+18, "900 K": 2.6e+19}, "fermi_level_above_the_conduction_band_bottom_eV": {"300 K": [-0.08, -0.02, 0.08, 0.47], "600 K": [-0.13, -0.08, 0.06, 0.46], "900 K": [-0.1, -0.09, 0.03, 0.46]}, "conductivity_mass_in_electron_masses": {"300 K": [0.36, 0.36, 0.34, 0.34], "600 K": [0.35, 0.34, 0.34, 0.34], "900 K": [0.34, 0.34, 0.34, 0.35]}, "seebeck_mass_in_electron_masses": {"300 K": [0.92, 0.91, 0.83, 0.69], "600 K": [0.83, 0.83, 0.79, 0.7], "900 K": [0.78, 0.78, 0.77, 0.7]}, "highest_power_factor_over_relaxation_time_1e10_W_per_m_K2_s": {"300 K": 9.7, "600 K": 24, "900 K": 41}, "doping_at_that_power_factor_per_cm3": {"300 K": 6e+19, "600 K": 1e+20, "900 K": 3e+20}, "seebeck_coefficient_at_that_power_factor_microvolt_per_K": {"300 K": -143, "600 K": -144, "900 K": -131}, "gap_of_these_bands_eV": 0.4}, "ground_state": {"method": "r²SCAN", "program": "dft", "energy_above_hull_meV_per_atom": 44, "magnetic_order": "none"}, "notes_on_the_results": {"notes": ["The undoped crystal's own electrons and holes change the coefficient by 10 μV/K or more up to 10¹⁹ per cm³ at 600 K and up to 10²⁰ at 900 K, and the second set's often at heavier doping and lower temperature too. Those values hang on the gap, and on giving electrons and holes the same relaxation time. r²SCAN usually makes a gap too narrow. HSE06 gives these bands a gap of 0.90 eV.", "The bands have a gap of 0.40 eV, against a gap of 0.40 eV without spin–orbit coupling.", "Within 0.3 eV of their bottom, the conduction bands have minima at the zone-boundary point k = (0, 0.5, 1) (3 valleys). Here k is in the reciprocal axes of the conventional cell. Valleys with a barrier of under 15 meV between them count as one.", "The remaining notes are on the crystal's structure and ground state.", "The crystal lies 44 meV per atom above another structure of this formula, a measured one (COD 1509402) in space group I-42d."]}, "run_times": {"this_property": ["r²SCAN+SOC single point with band energies (4 atoms, 256 k-points, bands at 58 k-points): 15 s on 4 vCPUs (AMD EPYC).", "r²SCAN+SOC single point with band energies, 2 runs (4 atoms, 256 k-points): 11 s (bands at 264 k-points) and 12 s (bands at 240 k-points) on 16 vCPUs (AMD EPYC).", "BoltzTraP2, band interpolation and Boltzmann transport (4 atoms, 5 bands, 526 irreducible k-points): 10 s on 4 vCPUs (Intel Xeon).", "BoltzTraP2, band interpolation and search for valleys (4 atoms, 5 bands, 526 irreducible k-points): 4 s on 4 vCPUs (Intel Xeon).", "Together these used 8.1 vCPU-minutes."]}}